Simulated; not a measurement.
{"formula": "SnGeO4", "space_group": "Cmmm", "property": "refractive index and optical absorption", "method": {"name": "r²SCAN by independent particles, moved to HSE06's gap, without excitons, local fields, phonons or spin–orbit coupling", "program": "dft", "known_error": "In our tests on 54 crystals with direct gaps over 1.2 eV, it missed the refractive index measured below the gap by 3% on average, while Abbe numbers were about a quarter too high, and absorption near the edge was often only half the measured."}, "notes": ["The onsets share the error of HSE06's gap. In our tests on 31 oxides and halides of Zn, Cd, Ga, In, Ge, Sn or Sb, HSE06's gap was nearly always narrower than the measured one, by 0.55 eV on average.", "The remaining notes are on the crystal's structure and ground state.", "The gap of an oxide of Zn, Cd, In or tetravalent Sn in r²SCAN is often half the real one."], "structure": {"cell": {"a": 6.428, "b": 6.544, "c": 3.043}, "sites": [["Sn", "2a", 0, 0, 0], ["Ge", "2c", 0.5, 0, 0.5], ["O", "4h", 0.2085, 0, 0.5], ["O", "4i", 0, 0.3166, 0]], "relaxed_in": "r²SCAN", "starting_structure": "a calculated one from the Open Quantum Materials Database"}, "values": {"refractive_index_at_long_wavelengths": 1.94, "electronic_permittivity": 3.77, "refractive_index_at_589_nm": 1.98, "refractive_index_at_589_nm_by_polarisation": {"along a": 1.95, "along b": 1.95, "along c": 2.03}, "birefringence_at_long_wavelengths": 0.077, "birefringence_at_589_nm": 0.074, "abbe_number": 36, "onset_of_direct_absorption_at_1_per_μm_eV": 3.79, "onset_above_band_gap_eV": 0.82, "onset_of_direct_absorption_at_10_per_μm_eV": 5.12, "direct_absorption_at_589_nm_per_μm": 0, "efficiency_of_an_ideal_solar_cell_0.5_μm_thick_by_direct_absorption_percent": 0.3}, "ground_state": {"method": "r²SCAN", "program": "dft", "energy_above_hull_meV_per_atom": 51, "magnetic_order": "none"}, "notes_on_the_results": {"notes": ["Every transition is moved up by 1.14 eV, which makes the least direct gap 2.97 eV, as in HSE06. That is also its band gap.", "The transition across r²SCAN's least direct gap, at Γ, is forbidden or nearly so: its Kane energy 2|p|²/m is under 0.01 eV. The first transition at that point whose mean Kane energy is 1 eV or more lies 0.80 eV higher.", "Direct absorption that is under 1 per μm, but can still matter in a thick piece, begins at the least direct gap of 2.97 eV.", "Some polarisation reaches 1 per μm at 3.76 eV, and at 4.56 eV all of them do, a spread of 0.80 eV. By axis, it is first reached at 3.76 eV along a, 3.80 eV along b and 4.56 eV along c.", "Up to 10 eV, the mean ε₂, smoothed, has a peak of 3.9 at 9.2 eV.", "Sunlight (AM1.5G) offers 2.0 mA/cm² above the band gap of 2.97 eV, of which a film 500 nm thick on a mirror, with no reflection at its front, absorbs 0.1. With only the radiative loss of a perfect absorber with that gap, a film's efficiency would be 0.3%."]}, "run_times": {"this_property": ["HSE06 single point (6 atoms, 128 k-points): 11 s on 16 vCPUs (Intel Xeon).", "r²SCAN single point with independent-particle optics, 2 runs (6 atoms, 252 k-points): 4 s (1 k-point for the optics, 9 empty bands) and 67 s (16 empty bands) on 4 vCPUs (AMD EPYC).", "Together these used 7.7 vCPU-minutes."]}}